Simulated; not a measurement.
{"formula": "Sb4SiTe7", "space_group": "P-3m1", "property": "infrared spectrum", "method": {"name": "r²SCAN+rVV10, from the harmonic vibrations at Γ and the Born charges, with the response to a field in r²SCAN", "program": "dft", "known_error": "In our tests of r²SCAN on 200 measured infrared and Raman lines of 41 crystals, half of the frequencies were within 1.6% and nine in ten within 7%, soft ones worst, but no intensity was compared with a measurement."}, "notes": ["By symmetry, the optical modes are 5A1g + 5Eg, seen in Raman spectra alone; and 6A2u + 6Eu, seen in infrared spectra alone.", "Only a few kinds of bond are examined in naming a mode's motion, so it may also stretch others.", "The lines are at their harmonic, transverse frequencies, and a negative one is imaginary. Stability away from Γ wasn't calculated. Intensities are areas, averaged over directions and for a mole of the formula as it's written. A relative one has the largest as 100, and is null where symmetry forbids the line. Brackets give the direction of the field that is absorbed. Only the main shares of the kinetic energy are given.", "The remaining notes are on the crystal's structure and ground state.", "Without spin–orbit coupling, a narrow gap in r²SCAN+rVV10 of a compound of Sb, Te, Hg or Tl can be too wide as well as too narrow.", "With spin–orbit coupling a gap in r²SCAN+rVV10 is usually too narrow, so it needn't be nearer the real one than the gap without."], "caution": "Some of these results are doubtful; see the notes after them.", "structure": {"cell": {"a": 4.247, "c": 24.018}, "sites": [["Sb", "2d", "1/3", "2/3", 0.1505], ["Sb", "2d", "1/3", "2/3", 0.417], ["Si", "1a", 0, 0, 0], ["Te", "1b", 0, 0, 0.5], ["Te", "2c", 0, 0, 0.222], ["Te", "2d", "1/3", "2/3", 0.6544], ["Te", "2d", "1/3", "2/3", 0.9339]], "relaxed_in": "r²SCAN+rVV10", "starting_structure": "a calculated one from the Alexandria database"}, "values": {"infrared_active_lines": 12, "strongest_line_cm-1": null}, "ground_state": {"method": "r²SCAN+rVV10", "program": "dft", "energy_above_hull_meV_per_atom": 62, "magnetic_order": "none"}, "notes_on_the_results": {"notes": ["In r²SCAN+rVV10 the least direct gap is only 0.24 eV, under our limit of 0.3 eV, below which the response to a field may not be converged. So the spectrum's numbers are only as calculated, and none but the number of lines counts as a value.", "The mode at 17i cm⁻¹ would give the strongest line if its frequency were real.", "The Born charges, as means over directions and each element's atoms, are 7.71 for Sb, 7.55 for Si and −5.49 for Te. A line's dipole needn't follow from the mean Born charges, since their principal values run from 3.82 to 10.04 for Sb, from 3.33 to 9.66 for Si and from −8.06 to −1.19 for Te.", "The lowest frequency is too near zero to tell whether the crystal would distort, since for such a vibration a real one under 20 cm⁻¹ can't be told from an imaginary one.", "Spin–orbit coupling closes the gap in r²SCAN+rVV10, so these values, which leave it out, may be far off."]}, "run_times": {"this_property": ["r²SCAN+rVV10 finite-difference Γ-point phonons with their ground state (12 atoms, 144 k-points): 7 s on one H100 GPU.", "r²SCAN+rVV10 finite-difference Γ-point phonons with their ground state (12 atoms, 450 k-points): 5.6 min on 16 vCPUs (AMD EPYC).", "r²SCAN DFPT permittivity and Born charges with their ground state (12 atoms, 144 k-points, 441-point k-mesh for the density and further k-points of its own for the field's response): 3.9 min on 16 vCPUs (AMD EPYC).", "Together these used 2.5 vCPU-hours and 7 s of an H100."]}}